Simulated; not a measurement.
{"formula": "HfCo", "space_group": "Pm-3m", "property": "vacancy", "of": {"defect": "Hf vacancy", "ends_as": "Co on Hf's site beside a vacancy of Co", "charge": 0}, "method": {"name": "r²SCAN supercell, relaxed in a fixed cell", "program": "dft", "known_error": "In 25 pure metals the vacancy's energy was 0.3 eV from the measured one on average and up to 1.1 eV off; no alloy or metallic compound was checked, and of magnetic compounds only two oxides, whose O vacancies were 0.3 and 0.9 eV too high."}, "notes": ["It is in a ferromagnetic supercell of 54 atoms that repeats every 9.5 Å.", "In the compound the chemical potential of Hf is at most its element's, and wherever it is lower, the vacancy costs less by as much.", "The values leave out spin–orbit coupling.", "The remaining notes are on the crystal's structure and ground state.", "r²SCAN can give a metal moments that are too large, or that the real one lacks, and can choose the wrong order."], "values": {"formation_energy_with_its_atom_put_in_its_element_eV": 3.38, "the_same_with_no_atom_moved_eV": 4.05, "element_as": "hcp Hf (space group P6_3/mmc)", "change_of_net_moment_muB": -0.9}, "structure": {"cell": {"a": 3.169}, "sites": [["Hf", "1a", 0, 0, 0], ["Co", "1b", 0.5, 0.5, 0.5]], "relaxed_in": "r²SCAN", "starting_structure": "a measured one from the Crystallography Open Database"}, "ground_state": {"method": "r²SCAN", "program": "dft", "energy_above_hull_meV_per_atom": 0, "magnetic_order": "ferromagnetic"}, "notes_on_the_results": {"notes": ["Relaxing moves the nearest atoms: 8 Co by between 2.72 Å inwards and 0.04 Å outwards; 6 Hf by 0.05 to 0.19 Å inwards. One Co atom moves into the empty site and leaves its own, so the defect is an antisite beside a vacancy of Co. The distances that shorten by 0.4 Å or more, to under 3.6 Å, are 3 Co–Hf from 5.26 to 3.11 Å, 3 Co–Co from 4.48 to 2.72 Å and 1 Co–Co from 5.49 to 2.73 Å.", "A learned potential (PET-OMat) gave DFT its first guess. It also pushed the atoms around this vacancy to look for other minima, and the lowest that it reached in that way led DFT to the form that counts. Such a search can miss a still lower one. Also relaxed: the same site from its first guess, at the same energy (its largest move is Hf's 0.12 Å)."]}, "run_times": {"this_property": ["The learned potential PET-OMat, relaxations of a supercell with a vacancy (53 atoms, 1 defect position): 28 s on 16 vCPUs (AMD EPYC).", "r²SCAN relaxation in a fixed cell, 3 runs (3×3×3 k-mesh, spin-polarised): from 39 s (53 atoms, 4 steps) to 2.0 min (53 atoms, 5 steps) on 16 vCPUs (AMD EPYC), summing to 4.6 min.", "r²SCAN single point, 2 runs (2 atoms, spin-polarised): 5 s (9×9×9 k-mesh) and 11 s (6,912 k-points) on 4 vCPUs (AMD EPYC).", "r²SCAN single point, 3 runs (53 atoms, spin-polarised): from 76 s (3×3×3 k-mesh) to 6.3 min (256 k-points) on 16 vCPUs (AMD EPYC), summing to 9.5 min.", "Together these used 3.9 vCPU-hours.", "Its runs, timed or not, include those on the perfect crystal, but not any shared ones behind its element's energy."]}}